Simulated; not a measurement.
{"formula": "Ta2CoAl3", "space_group": "R-3m", "property": "surface energy and work function", "of": {"face": "(0 1 -1 2)", "terminations": ["half a plane of Ta, with CoAl at 0.87 Å beneath it as cut", "half a plane of Ta, with 2 Al at 0.90 Å beneath it as cut"]}, "method": {"name": "r²SCAN on a slab", "program": "dft", "known_error": "In our r²SCAN tests on four faces of Fe and Ni, work functions were 0.25 to 1.0 eV too low, and Fe's mean surface energy matched measurement; other magnets' are untested."}, "notes": ["The slab was started in the crystal's magnetic order, and no other was tried at the face.", "The surface stress is rough: in our test on one face of a metal, it went from 0.8 to 1.9 N/m with the mesh and the thickness.", "The moments are sizes, for each element's outermost atoms, however deep those lie. Each is within a sphere whose radius is about 0.4 of its atom's shortest bond, so a change in that bond at the face changes the value by that alone.", "The cut leaves half of one plane on each side, and a face that ends in a whole plane can have very different values.", "The slab's two sides differ, so its energy and stress are their means, and any pair of numbers is in the order of the terminations.", "The slab is bare and stoichiometric. A learned potential (PET-OMat) chose its cut and starting positions, from which r²SCAN relaxed it, with its middle held. A reconstruction may have been missed, and no other thickness was tried.", "The values leave out spin–orbit coupling.", "The remaining notes are on the crystal's structure and ground state.", "r²SCAN can give a metal moments that are too large, or that the real one lacks, and can choose the wrong order."], "values": {"mean_surface_energy_J_per_m2": 2.61, "work_function_eV": [4.21, 4.09], "mean_tensile_surface_stress_averaged_over_directions_N_per_m": 2.1, "outer_atoms_move_out_from_slab_middle_A": [{"Ta": -0.32}, {"Ta": -0.4}], "moment_within_spheres_of_topmost_atoms_μB": [{"Co": 1.42}, {"Co": 1.1}], "their_moment_within_spheres_in_the_crystal_μB": [{"Co": 1.16}, {"Co": 1.16}]}, "structure": {"cell": {"a": 5.052, "c": 11.915}, "sites": [["Ta", "6c", 0, 0, 0.377], ["Co", "3a", 0, 0, 0], ["Al", "9d", 0.5, 0, 0.5]], "relaxed_in": "r²SCAN", "starting_structure": "a calculated one, made by putting other elements into a structure from the Materials Project or the Crystallography Open Database and relaxing it with the learned potential PET-OMat", "slab": {"atoms": 36, "thickness_A": 10.6, "surface_cell": {"a": 5.05, "b": 9.86, "gamma": 90.0}}}, "ground_state": {"method": "r²SCAN", "program": "dft", "energy_above_hull_meV_per_atom": 0, "magnetic_order": "antiferromagnetic"}, "notes_on_the_results": {"notes": ["The cut breaks 30.1 Ta–Al (2.90 to 2.92 Å), 10.0 Ta–Co (2.96 Å), 8.0 Al–Al (2.53 Å), 8.0 Co–Al (2.46 Å) and 8.0 Ta–Ta (2.93 to 3.10 Å) bonds per nm², for the two new faces together.", "Another cut of this face gives 2.63 J/m², as the mean of its two sides.", "Another cut of this face gives 2.65 J/m²."]}, "run_times": {"this_property": ["The learned potential PET-OMat, first guess at the structure, which DFT may not use (12 atoms): 7 s on 4 vCPUs (AMD EPYC).", "The learned potential PET-OMat, screening and relaxations of candidate slabs, 4 runs (at most 96 atoms): from 52 s (1 face) to 2.6 min (12 faces) on 16 vCPUs (Intel Xeon), summing to 5.5 min.", "r²SCAN relaxation in a fixed cell, 5 runs (spin-polarised, cell with vacuum): from 36 s (24 atoms, 64 k-points, 6 steps) to 5.5 min (36 atoms, 32 k-points, 6 steps) on 16 vCPUs, summing to 10 min.", "r²SCAN single point, 8 runs (spin-polarised): from 34 s (12 atoms, 1,232 k-points) to 2.9 min (36 atoms, 66 k-points, cell with vacuum) on 16 vCPUs, summing to 10 min.", "Together these used 6.8 vCPU-hours.", "These runs were for 5 cuts of its faces together."]}}